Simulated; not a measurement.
{"material": "amorphous Ta₀.₈Si₀.₂O₂.₄ on 4H-SiC", "family": "amorphous insulators on GaN and silicon carbide", "design": {"channel": "4H-SiC", "host": "Ta", "guest": "Si", "share": 0.2, "nitrogen": 0}, "what": "band alignment of amorphous Ta₀.₈Si₀.₂O₂.₄ on 4H-SiC(0001)", "method": "The line-up is the mean of 10 stacks in r²SCAN, and the insulator's edges are the median of 6 vibrating cells in dielectric-dependent PBE0. All were quenched with the learned potential PET-MAD. The channel's edges are HSE06's, with spin–orbit coupling. The code is our DFT code, but for the channel's lattice and spin–orbit shift and the permittivity, which are VASP's. The interfaces are abrupt, with no interlayer. A stack has a gap if r²SCAN gives it over 0.3 eV at its one k-point. The others are averaged in, and the barriers are unsound if they are the majority. The optical permittivity is from r²SCAN in VASP.", "check_against_measurements": {"summary": "Barriers for holes were compared with 18 photoemission values from three groups, mostly of simple oxides on GaN. A change of insulator within one group's values was 0.63 eV off, against 1.03 eV for predicting no change, but among the metal oxides alone it was hardly better than predicting no change. Barriers for electrons failed the same check (1.6 eV off, no better than no change), and oxynitrides, the interface's own dipole and the other properties are unchecked.", "properties": {"barrier for holes": {"bar": "missed, with an error in a change of 0.63 eV, where 0.5 was allowed and predicting no change gives 1.03", "least_change_taken_as_resolved": "0.65 eV"}}, "failed": {"barrier for electrons": "an error in a change of 1.63 eV, against a bar of 0.50 and 1.60 for predicting no change"}}, "known_limit": "Against 12 measured cases on GaN and SiC, ten of this method's conduction edges were within about 0.8 eV, as often high as low. MgO's was about 3 eV too low, and that of an oxide of Al and Ti 1.5 eV too high. So a change in the barrier for electrons between insulators was no better than predicting none.", "caveats": ["By our own rule, a cell is partly crystallised if its cations' strongest Bragg peak is over half a perfect crystal's. Glassy ones have 0.15 to 0.4 of it, and some lie between.", "The hybrid's gaps of these glasses can miss those of real films by about 2 eV either way. Silica's is 9.9 eV against a measured 8.9 (Afanas'ev and Stesmans, 2000), and MgO's barriers on GaN are 2.3 eV for holes and 0.1 for electrons, against a measured 1.2 and 2.8 (Supardan and colleagues, 2019)."], "percent_of_stacks_with_a_gap": 100.0, "channel_gap_ev": 3.137, "values": {"electron_barrier_ev": 0.636, "hole_barrier_ev": 2.281, "insulator_gap_ev": 6.054, "density_g_cm3": 5.879, "optical_permittivity": 3.492}, "standard_errors_of_sampling": {"electron_barrier_ev": 0.129, "hole_barrier_ev": 0.099, "insulator_gap_ev": 0.09, "density_g_cm3": 0.1, "optical_permittivity": 0.065}, "partly_crystallised_but_counted_with_the_rest": {"stacks": "0 of 10", "cells_of_the_glass": "0 of 6"}, "definitions": "The barrier for holes is the channel's valence edge less the insulator's, and that for electrons is the insulator's conduction edge less the channel's. By our own rule, the glass's valence edge passes over one filled level for every 20 anions, which in oxides usually puts it 0.2 to 0.7 eV under the highest, and with nitrogen can put it further. Its conduction edge passes over up to as many empty levels that are spread over fewer than ten atoms.", "run_times": ["r²SCAN and HSE06 on the channel's crystal in our DFT code (8 atoms): 8 s on 16 vCPUs (Intel Xeon).", "melt, quench and vibrations of the glass with PET-MAD, 6 runs (102 atoms): 1,055 to 2,287 s each on 4 vCPUs (AMD EPYC, Intel Xeon).", "r²SCAN relaxation of the glass in our DFT code, 6 runs (102 atoms): 179 to 364 s each on 16 vCPUs (AMD EPYC, Intel Xeon).", "levels of the glass in our DFT code, once with HSE06 and twice with dielectric-dependent PBE0, 6 runs (102 atoms): 189 to 661 s each on 16 vCPUs (AMD EPYC, Intel Xeon).", "melt and quench of the insulator on the channel with PET-MAD, 10 runs (282 atoms): 726 to 1,433 s each on 16 vCPUs (AMD EPYC, Intel Xeon).", "r²SCAN relaxation of the stack in our DFT code, 10 runs (378 atoms): 248 to 568 s each on 16 vCPUs (AMD EPYC, Intel Xeon)."]}